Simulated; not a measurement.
{"formula": "CeO2", "space_group": "Fm-3m", "property": "the elastic constants, and the bulk, shear and Young's moduli", "method": {"name": "small strains, starting from the crystal as relaxed in optB86b-vdW", "program": "VASP 6.6.1", "run_in": "optB86b-vdW", "as_run": ["VASP strained the relaxed crystal, in optB86b-vdW."], "in_general": "The cell is strained slightly along each independent direction, its atoms are relaxed, and the elastic constants are read from the stresses, in the ground state's own method and magnetic order. The moduli are Hill's means for a dense polycrystal at 0 K. They say how a perfect crystal gives at first, and nothing of when it yields or breaks. Our DFT code, VASP or ABINIT gives the forces and stresses, and our own scripts fit the constants to them. Outside our DFT code they also relax the atoms, and they correct VASP's stress for its cutoff."}, "notes": ["VASP strained the relaxed crystal, in optB86b-vdW."], "values": {"bulk_modulus_in_GPa": 183, "shear_modulus_in_GPa": 75, "Young's_modulus_in_GPa": 199}, "structure": {"cell": {"a": 5.439}, "sites": [["Ce", "4a", 0, 0, 0], ["O", "8c", 0.25, 0.25, 0.25]], "relaxed_in": "optB86b-vdW", "starting_structure": "a measured one from the Crystallography Open Database"}, "notes_on_the_results": {"notes": ["Elastic constants in GPa (atoms relaxed under strains of about 1%): C₁₁ = 341, C₁₂ = 104, C₄₄ = 55.3.", "A polycrystal, by Hill's mean: bulk modulus 183 GPa, shear modulus 75.4 GPa, Young's modulus 199 GPa, Poisson's ratio 0.32."]}, "run_times": {"this_calculation": ["The learned potential PET-OMat, finite-difference Hessian to precondition DFT's relaxation, 2 runs (3 atoms): 8 s each on 4 vCPUs (AMD EPYC).", "VASP, optB86b-vdW relaxation in a fixed cell for the elastic constants, 2 runs (3 atoms, 432 k-points, 2 steps): 48 to 54 s each on 16 vCPUs.", "Together these used 28 vCPU-minutes."]}}